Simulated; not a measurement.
{"material": "amorphous Ti₈₀Nb₂₀ oxide", "nominal_atomic_percent": {"Nb": 6.45, "O": 67.74, "Ti": 25.81}, "how_its_cells_were_made": "The learned potential PET-MAD-S 1.6 cooled 6 melts of about 98 atoms (starting temperature 2800 to 3300 K) at 62 to 73 K/ps, with its pressure corrected to DFT's, to 45% of their starting temperature, and then to 300 K in a few ps. VASP, in r²SCAN+rVV10 without spin, then relaxed each glass's atoms and volume at 0 K. Springs kept the hot anions from pairing. So fast a quench leaves more disorder than a real glass has, and the composition may really crystallise or unmix.", "cell": "Number 5 of 5. One cell's values scatter about the glass's.", "atoms_in_the_cell": {"Nb": 8, "O": 70, "Ti": 25}, "structure": {"method": "A learned potential's quench, last relaxed in r²SCAN+rVV10 by our DFT code.", "cubic_cell_side_angstrom": 10.77, "positions_angstrom": {"Nb": [[4.35, 2.11, 6.31], [2.59, 6.76, 1.92], [4.63, 10.43, 10.46], [1.64, 3.74, 1.49], [3.21, 9.36, 6.99], [3.48, 0.51, 3.26], [10.08, 5.89, 8.69], [7.56, 5.54, 6.44]], "O": [[3.13, 1.77, 4.75], [5.94, 4.92, 2.81], [7.96, 9.11, 4.76], [2.35, 3.5, 10.57], [2.83, 2.95, 7.18], [0.8, 0.57, 0.68], [5.47, 3.15, 5.04], [6.02, 0.92, 5.81], [4.24, 1.64, 9.87], [1.67, 9.58, 8.13], [5.19, 8.82, 6.47], [5.43, 8.9, 0.55], [10.52, 7.76, 5.23], [10.67, 3.15, 1.21], [7.98, 5.52, 8.63], [3.89, 4.76, 8.92], [9.76, 8.02, 8.26], [7.51, 9.91, 7.22], [6.19, 0.89, 0.2], [1.18, 8.23, 2.19], [3.71, 0.38, 6.91], [9.33, 9.52, 1.18], [1.58, 1.71, 8.86], [2.32, 2.23, 2.49], [3.44, 4.43, 4.54], [7.64, 8.82, 9.67], [9.09, 7.22, 2.54], [9.93, 2.0, 7.65], [4.13, 10.62, 1.63], [0.76, 1.24, 5.69], [2.31, 8.97, 5.44], [7.54, 1.44, 8.62], [10.0, 9.99, 6.5], [1.85, 6.69, 3.93], [10.23, 9.75, 3.53], [7.63, 5.91, 4.63], [5.7, 6.9, 9.05], [7.86, 3.65, 6.32], [6.34, 3.8, 10.22], [8.58, 1.08, 5.67], [6.72, 7.85, 2.8], [1.01, 4.15, 3.45], [10.35, 1.79, 3.56], [0.93, 3.72, 5.72], [4.76, 10.12, 4.04], [9.7, 7.09, 10.51], [5.25, 9.85, 8.79], [2.83, 10.13, 10.15], [0.36, 4.35, 8.17], [7.01, 10.37, 2.52], [2.9, 7.33, 0.19], [5.06, 2.09, 2.62], [0.89, 5.66, 1.32], [3.46, 7.83, 8.23], [8.84, 4.67, 2.38], [3.3, 4.94, 2.02], [8.3, 1.9, 1.18], [4.01, 7.76, 2.65], [1.84, 10.42, 3.2], [2.77, 5.94, 6.58], [7.43, 6.06, 0.75], [9.92, 10.59, 9.21], [0.64, 9.03, 10.53], [9.51, 6.01, 6.79], [7.47, 7.51, 6.94], [7.63, 2.38, 3.48], [1.06, 6.69, 8.99], [5.68, 5.5, 6.8], [9.73, 4.71, 10.25], [5.22, 2.65, 7.89]], "Ti": [[1.24, 2.5, 4.22], [9.26, 2.83, 2.36], [9.41, 8.87, 10.06], [1.04, 8.37, 4.18], [8.89, 0.57, 7.77], [6.47, 8.49, 8.34], [1.05, 0.14, 9.67], [7.44, 6.05, 2.76], [8.45, 8.88, 2.88], [2.0, 8.08, 9.5], [6.75, 1.29, 1.97], [9.22, 8.25, 6.51], [3.25, 2.97, 9.07], [10.13, 0.35, 5.01], [0.75, 2.79, 7.37], [6.17, 2.18, 9.5], [9.78, 5.68, 0.96], [6.76, 5.58, 9.95], [5.32, 9.01, 2.36], [0.39, 9.86, 1.64], [6.48, 9.86, 5.69], [4.66, 3.83, 3.28], [4.2, 6.04, 7.77], [1.99, 5.22, 5.12], [7.23, 2.35, 5.25]]}}, "density": {"method": "The volume that VASP's r²SCAN+rVV10 gave after the learned potential's quench.", "known_error": "It was 4% from the measured density (root mean square) in 45 oxide glasses and dense films.", "g_per_cm3": 4.07}, "thermal_conductivity": {"method": "Calculated by the harmonic theory of Allen and Feldman, in r²SCAN+rVV10 without spin, by our plane-wave PAW DFT code. That relaxed the cell's atoms again at its volume, to 0.003 eV/Å, and found its force constants by perturbation theory, at 500 eV and Γ. They were interpolated to 4×4×4 wavevectors, with the long-ranged forces of the Born charges. A mode's diffusivity sums its couplings to the others by the heat flux, and we gave that sum's delta function a Gaussian's standard deviation of 1.1 meV, which is four spacings of the lower half of the modes. The modes have Bose–Einstein statistics, and the structure is frozen at every temperature. Anharmonicity, the long free paths of sound waves, any electrons' heat and a film's interfaces are left out.", "known_error": "It usually reads low, and it failed its check on films. For about 55 bulk oxide glasses at room temperature, it gave a median 0.8 of the measured value, and 0.65 to 1.1 for eight in ten. About a quarter of those were measured as diffusivities, which we multiplied by our own heat capacities. For 19 oxide and nitride films the median was 0.8 too, but that range was 0.5 to 1.6, and it predicted the changes between one laboratory's films no better than assuming none. In–Zn and In–Ga–Zn oxides read 0.45 to 0.75, and no oxide of Hf or Zr could be checked. Other temperatures are nearly unchecked, and the cold values can be much lower still, as Si₃N₄'s was at 100 K.", "at_300_k_w_per_m_k": 1.13, "along_x_y_and_z_at_300_k_w_per_m_k": [1.14, 1.11, 1.14], "by_temperature_w_per_m_k": {"100 K": 0.511, "150 K": 0.745, "200 K": 0.915, "250 K": 1.04, "300 K": 1.13, "400 K": 1.25, "500 K": 1.31, "600 K": 1.35}}, "dielectric_response": {"method": "Perturbation theory in r²SCAN+rVV10 by our DFT code, on a shifted 2×2×2 mesh, with the ions' part from the harmonic modes at Γ. One soft mode can dominate that part in a cell.", "known_error": "These weren't themselves checked against measurements. In 356 oxide cells both constants were a median 2% above those of a method in VASP, whose static constant erred by about 25% against measured oxides. That one was 1.6 to 1.8 times too high for five of nine films with much La or Zr, and only 0.4 to 0.6 of the four highest measured constants, those of Nb₂O₅, SrTa₂O₆, LaLuO₃ and a bismuth borate.", "electronic_dielectric_constant": 5.42, "static_dielectric_constant": 34.3, "mean_born_charges_e": {"Nb": 6.83, "O": -2.71, "Ti": 5.42}}, "notes_on_the_results": {"remarks": ["One melt gave no relaxation. The relaxation stalled."]}, "run_times": ["r²SCAN+rVV10 relaxation, perturbation theory with a field and Allen–Feldman sums in our DFT code (103 atoms): 633 s on 16 vCPUs (AMD EPYC)."]}